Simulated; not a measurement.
{"material": "amorphous Zr₅₃Hf₂₆La₂₁ oxide", "family": "amorphous high-κ oxides", "design": {"base": "Zr", "second": "La", "second_percent": 21, "third": "Hf", "third_percent": 26, "fourth": null, "fourth_percent": 0, "nitrogen": 0}, "nominal_atomic_percent": {"Hf": 8.98, "La": 7.25, "O": 65.46, "Zr": 18.31}, "method": "One cell of this glass, which learned potentials quenched from the melt and DFT then relaxed. One cell's values scatter about the glass's. Springs kept the hot anions from pairing. So fast a quench leaves more disorder than a real glass has, and the composition may really crystallise or unmix. VASP then calculated the cells in r²SCAN+rVV10 at one k-point, without spin. A cell counts as relaxed if no force is over 0.15 eV/Å. A learned potential proposes how the ions follow a strain or a field, and directions in which it slides are pinned. That can leave one cell's modulus a fifth too high. The moduli are Voigt's averages, an upper bound. Neighbours are counted within 1.32 times the cation's usual distance to its three nearest anions, and their means are over the cations. The mean bond length averages each kind of bond's median. The formation energy is from the elements' crystals and molecules, whose runs had their own cutoff and k-meshes, with no correction. The electrons' responses are plain r²SCAN's. The spectrum is of independent electrons on a finer mesh, with the empty bands raised by HSE06's shift. Tauc's line is fitted where α is 30,000 to 200,000 per cm, and no gap is given where it ends well below the cells' lowest transitions. The index is at 633 nm, from ε∞ in a finite field, with that spectrum's dispersion.", "check_against_measurements": {"summary": "Against measurements on dense films and bulk glasses of oxides and oxynitrides, this method's mean error, and its root-mean-square error in a change, were: density 1% low and 5% (45 cases); Young's modulus 18% low and 21% (29 cases); index 1% high and 3% (34 cases); dielectric constant κ 3% low and 37% (76 cases); Tauc gap 13% low and 23% (31 cases, and 1 with no value). Over amorphous materials of all sorts, they were 1% high and 2% for 50 bond lengths, and 1% high and 13% for 53 coordination numbers. No formation energy or thermal conductivity was compared.", "properties": {"density": {"bar": "met", "least_change_taken_as_resolved": "12%"}, "Young's modulus": {"bar": "missed, with an error in a change of 21% (23% among films), against a bar of 11% and 64% for predicting no change", "least_change_taken_as_resolved": "26%"}, "refractive index": {"bar": "missed, with an error in a change of 4.1% among films, against a bar of 3.5% and 19% for predicting no change", "least_change_taken_as_resolved": "7%"}, "dielectric constant κ": {"bar": "missed, with an error in a change of 37% (45% among films), against a bar of 15% and 90% for predicting no change", "least_change_taken_as_resolved": "57%"}, "Tauc gap": {"bar": "missed, with an error in a change of 23%, against a bar of 9% and 39% for predicting no change", "least_change_taken_as_resolved": "26%"}, "mean bond length": {"bar": "missed, with an error in a change of 2.7% among films, against a bar of 2% and 22% for predicting no change", "least_change_taken_as_resolved": "4%"}, "mean coordination number": {"bar": "missed, with an error in a change of 13% (15% among films), against a bar of 10% and 69% for predicting no change", "least_change_taken_as_resolved": "17%"}}}, "known_limit": "In the comparison with measurements, five of nine films with much La or Zr had a calculated κ of 1.6 to 1.8 times the measured one, though two of LaLuO₃ had a third too little. So a rise in κ that comes from adding either may not be real.", "atoms_in_the_cell": {"Hf": 9, "La": 6, "O": 63, "Zr": 18}, "density_g_per_cm3": 7.228, "youngs_modulus_gpa": 137.164, "mean_coordination": 7.121, "mean_bond_length_angstrom": 2.225, "formation_energy_ev_per_atom": -3.727, "bulk_modulus_gpa": 134.161, "shear_modulus_gpa": 51.581, "failures": [], "structure_from_the_learned_potential": {"cubic_cell_side_angstrom": 10.607, "positions_angstrom": {"Hf": [[4.485, 0.904, 4.331], [2.075, 3.309, 6.101], [1.229, 0.1, 3.769], [7.271, 7.604, 4.971], [5.042, 5.058, 4.654], [3.804, 8.277, 5.237], [9.982, 2.477, 4.495], [7.536, 4.002, 9.843], [9.587, 8.88, 7.066]], "La": [[3.949, 1.588, 9.995], [7.157, 10.293, 10.357], [9.558, 8.566, 2.418], [9.151, 5.143, 6.636], [0.73, 10.089, 10.145], [5.534, 6.096, 7.814]], "O": [[0.952, 5.593, 9.351], [0.321, 6.506, 2.63], [8.148, 6.526, 3.13], [3.308, 7.824, 7.536], [2.737, 7.549, 3.505], [2.896, 1.379, 3.174], [7.549, 2.004, 10.595], [1.916, 1.423, 0.489], [5.711, 8.083, 6.252], [7.807, 5.771, 8.592], [0.151, 10.483, 7.486], [6.707, 5.742, 0.301], [1.047, 5.515, 5.764], [10.52, 3.209, 6.473], [5.547, 3.94, 9.471], [5.76, 8.8, 8.883], [7.861, 0.335, 8.155], [8.143, 3.784, 1.494], [9.134, 7.323, 5.709], [7.812, 9.433, 5.982], [4.235, 9.618, 3.641], [9.877, 10.233, 4.053], [1.181, 1.531, 5.282], [7.386, 9.016, 3.443], [0.309, 1.684, 2.672], [7.545, 8.193, 0.848], [1.422, 9.575, 2.12], [0.364, 7.563, 7.624], [6.231, 0.835, 5.606], [4.809, 4.246, 6.623], [2.249, 8.01, 0.199], [3.913, 6.245, 9.513], [4.8, 2.882, 1.301], [2.276, 4.335, 7.776], [5.341, 1.093, 8.149], [10.298, 8.001, 0.194], [4.189, 10.1, 6.222], [0.629, 4.021, 3.445], [1.918, 1.961, 8.051], [4.328, 9.897, 0.452], [8.611, 8.558, 8.737], [4.58, 7.298, 1.187], [8.857, 4.156, 4.396], [3.526, 6.263, 5.582], [0.291, 3.559, 0.834], [2.775, 10.092, 8.809], [8.795, 1.423, 5.733], [10.245, 1.537, 9.669], [3.614, 1.891, 6.009], [9.518, 3.706, 8.912], [2.547, 5.194, 1.777], [9.228, 10.552, 0.958], [3.095, 4.089, 4.336], [5.442, 7.089, 3.917], [5.598, 4.939, 2.556], [2.817, 3.686, 10.449], [5.715, 3.066, 4.448], [8.412, 1.835, 3.072], [6.788, 5.687, 5.687], [1.943, 9.508, 5.306], [6.047, 0.922, 2.986], [7.495, 3.126, 7.646], [9.499, 5.718, 0.58]], "Zr": [[1.922, 5.738, 3.902], [6.367, 6.9, 2.035], [1.006, 3.391, 9.358], [6.135, 9.953, 7.164], [1.989, 2.929, 1.915], [8.491, 7.045, 10.081], [3.346, 8.809, 1.956], [4.398, 4.94, 0.462], [7.763, 0.261, 4.268], [6.442, 2.9, 2.502], [9.206, 1.787, 7.79], [0.984, 6.377, 0.546], [1.912, 6.332, 7.505], [3.849, 8.413, 9.526], [2.271, 0.243, 6.947], [9.443, 1.965, 1.051], [9.45, 5.009, 2.619], [5.765, 2.536, 6.784]]}}, "structure_relaxed_by_dft": {"cubic_cell_side_angstrom": 10.535, "positions_angstrom": {"Hf": [[4.482, 0.876, 4.277], [2.089, 3.319, 6.049], [1.203, 0.115, 3.765], [7.262, 7.533, 4.903], [5.054, 4.99, 4.6], [3.831, 8.219, 5.223], [9.904, 2.501, 4.549], [7.452, 4.021, 9.819], [9.738, 8.813, 6.709]], "La": [[3.883, 1.655, 9.881], [6.829, 10.297, 0.051], [9.495, 8.487, 2.367], [9.21, 5.202, 6.645], [0.691, 10.038, 10.002], [5.511, 6.057, 7.742]], "O": [[0.813, 5.549, 9.16], [0.339, 6.462, 2.557], [8.073, 6.47, 3.048], [3.395, 7.811, 7.469], [2.728, 7.506, 3.515], [2.859, 1.32, 3.175], [7.217, 2.039, 0.277], [1.851, 1.455, 0.491], [5.734, 8.024, 6.219], [7.725, 5.688, 8.513], [0.183, 10.44, 7.453], [6.582, 5.755, 0.223], [1.15, 5.345, 5.746], [10.447, 3.182, 6.569], [5.421, 3.873, 9.496], [5.791, 8.67, 8.901], [7.771, 0.291, 8.303], [8.097, 3.817, 1.484], [9.215, 7.267, 5.383], [7.826, 9.361, 5.919], [4.25, 9.522, 3.602], [9.8, 10.105, 4.13], [1.174, 1.551, 5.278], [7.296, 8.95, 3.378], [0.27, 1.674, 2.698], [7.484, 8.169, 0.806], [1.357, 9.498, 2.127], [0.547, 7.492, 7.32], [6.206, 0.766, 5.553], [4.799, 4.197, 6.548], [2.204, 7.964, 0.188], [3.735, 6.189, 9.366], [4.459, 2.888, 1.442], [2.342, 4.239, 7.76], [5.288, 1.054, 8.086], [10.214, 7.982, 0.088], [4.198, 10.029, 6.178], [0.666, 3.976, 3.456], [1.942, 1.905, 8.089], [4.328, 9.863, 0.482], [8.698, 8.28, 8.293], [4.508, 7.244, 1.128], [8.883, 4.225, 4.443], [3.556, 6.199, 5.587], [0.28, 3.632, 0.894], [2.781, 10.014, 8.773], [8.708, 1.418, 5.759], [10.117, 1.532, 9.677], [3.612, 1.881, 5.954], [9.352, 3.642, 8.988], [2.536, 5.217, 1.757], [9.076, 10.51, 1.03], [3.131, 4.052, 4.231], [5.414, 7.012, 3.883], [5.594, 4.891, 2.492], [2.706, 3.732, 10.36], [5.711, 2.998, 4.378], [8.35, 1.906, 3.129], [6.798, 5.644, 5.652], [1.92, 9.452, 5.287], [6.017, 0.87, 2.87], [7.387, 3.061, 7.684], [9.361, 5.758, 0.53]], "Zr": [[1.924, 5.69, 3.86], [6.321, 6.86, 1.987], [0.962, 3.352, 9.303], [6.196, 9.847, 7.199], [2.068, 2.933, 1.925], [8.407, 7.098, 9.888], [3.271, 8.741, 1.952], [4.301, 4.96, 0.457], [7.725, 0.245, 4.229], [6.353, 2.849, 2.365], [9.075, 1.748, 7.809], [0.926, 6.3, 0.456], [2.06, 6.249, 7.478], [3.831, 8.362, 9.475], [2.314, 0.261, 6.908], [9.382, 1.969, 1.124], [9.418, 4.975, 2.591], [5.739, 2.479, 6.697]]}}, "run_times": ["melt and quench on the learned potential PET-MAD-S 1.6 (with VASP's single points, to correct its pressure), 6 runs (96 to 104 atoms): 6,571 to 11,717 s each on 4 vCPUs (AMD EPYC).", "r²SCAN+rVV10 relaxation in VASP, 6 runs (96 to 104 atoms): 499 to 1,305 s each on 16 vCPUs (AMD EPYC, Intel Xeon).", "r²SCAN response to a field in VASP, 4 runs (99 to 104 atoms): 2,224 to 5,062 s each on 16 vCPUs (AMD EPYC).", "r²SCAN+rVV10 force constants in VASP, 4 runs (99 to 104 atoms): 932 to 1,712 s each on 16 vCPUs (AMD EPYC, Intel Xeon).", "r²SCAN+rVV10 elastic constants in VASP, 6 runs (96 to 104 atoms): 1,156 to 2,658 s each on 16 vCPUs (AMD EPYC, Intel Xeon).", "HSE06 levels in VASP, 4 runs (99 to 104 atoms): 320 to 590 s each on 16 vCPUs (AMD EPYC, Intel Xeon).", "r²SCAN optical spectrum in VASP, 4 runs (99 to 104 atoms): 656 to 1,487 s each on 16 vCPUs (Intel Xeon)."]}